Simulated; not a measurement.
{"formula": "Ca3Cu5Ga6", "space_group": "Pmmn", "property": "orbital make-up of the electronic states", "method": {"name": "r²SCAN, with Löwdin's projections of the states", "program": "our DFT code", "known_error": "In our tests on 61 crystals, our DFT code and VASP agreed within 0.05 eV on a centre and 1 point on a share nine times in ten, but another choice of orbitals often changes a share by 10 to 60% of itself, and typically moves a centre by 0.1 eV, or by 0.3 for an early metal's d and 0.7 for a metal's p."}, "notes": ["Our DFT code projects the states on free atoms' orbitals, made orthogonal by Löwdin's method, and our own script averages over energy, so counts and shares are approximate.", "A shell's centre is the mean energy of the middle 80% of its filled states, over all its element's atoms, and its marks are the means around their 10% and 90% points. Its count includes its share of the bonds, so a formally empty shell has one too.", "Energies are from the Fermi level, and states are counted down to −12 eV, or −17 for Ga 4s and Ga 4p. A shell may have gaps between its marks, so its centre is a mean and needn't be a level. Weight in a distant band can pull a mark far out, and the centre too.", "Densities of states are of both spins, and are converged to about 5%, except beside narrow peaks and in dips. Those at the Fermi level are averaged over about 0.1 eV, so beside a steep edge they take in its tail.", "The rest of the states lies in shells that aren't named, such as most elements' outer s, or in no orbital, as between the atoms. Most metals' empty p shells aren't projected on, so their neighbours' counts and shares take in part of that weight.", "The empty d shell of Ca is projected on for the shares, and not for the counts.", "The d shell of Ca is wide enough to take in part of the neighbours' states, so its weight at the Fermi level can be too high."], "values": {"filled_shells": {"Cu 3d": {"electrons_per_atom": 9.7, "centre_eV": -3.36, "lower_mark_eV": -4.1, "upper_mark_eV": -2.6}, "Ga 4s": {"electrons_per_atom": 1.3, "centre_eV": -6.42, "lower_mark_eV": -9.3, "upper_mark_eV": -1.8}, "Ga 4p": {"electrons_per_atom": 2.7, "centre_eV": -2.92, "lower_mark_eV": -7.0, "upper_mark_eV": -0.5}}, "states_at_the_fermi_level_per_eV_per_atom": 0.36, "mean_states_per_eV_per_atom_in_ranges_from_the_fermi_level": {"−1.5 to 0 eV": 0.4, "−0.3 to 0 eV": 0.36, "0 to 0.3 eV": 0.35, "0 to 1.5 eV": 0.33}, "shares_at_the_fermi_level_percent": {"Ga 4p": 50, "Ca 3d": 22, "Cu 3d": 10, "Ga 4s": 6, "the rest": 13}, "states_at_the_fermi_level_per_eV_per_atom_of_its_element": {"Ca 3d": 0.36, "Cu 3d": 0.099, "Ga 4s": 0.051, "Ga 4p": 0.42}}, "structure": {"origin_choice": 2, "cell": {"a": 4.169, "b": 12.431, "c": 9.249}, "sites": [["Ca", "2a", 0.25, 0.25, 0.2389], ["Ca", "4e", 0.25, 0.5543, 0.2577], ["Cu", "2a", 0.25, 0.25, 0.7138], ["Cu", "4e", 0.25, 0.1394, 0.9542], ["Cu", "4e", 0.25, 0.5898, 0.633], ["Ga", "2b", 0.25, 0.75, 0.0699], ["Ga", "2b", 0.25, 0.75, 0.4711], ["Ga", "4e", 0.25, 0.102, 0.5142], ["Ga", "4e", 0.25, 0.5693, 0.9144]], "relaxed_in": "r²SCAN", "starting_structure": "a calculated one from the Alexandria database"}, "ground_state": {"method": "r²SCAN", "program": "our DFT code", "energy_above_hull_meV_per_atom": 39, "magnetic_order": "none"}, "notes_on_the_results": {"notes": ["Within 1.5 eV of the Fermi level the density of states, per eV and atom and averaged over about 0.1 eV, is highest (0.44) at −0.70 eV. Within 1.5 eV of the Fermi level it is lowest (0.27) at +0.50 eV."]}, "run_times": {"this_property": ["Our DFT code, r²SCAN single point with density of states, 2 runs (28 atoms, 108 k-points, 672-point k-mesh for the density of states): 3.9 to 4.1 min each on 16 vCPUs (Intel Xeon).", "Of these, the runs added for the analysis of the shells (methods run: r²SCAN) used 63 vCPU-minutes.", "Of these, the runs added for the analysis of the Fermi level (methods run: r²SCAN) used 66 vCPU-minutes.", "A calculation may also rest on runs that weren't added for it."]}}